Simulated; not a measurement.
{"formula": "MoCr4", "space_group": "I4/m", "property": "electric field gradients and quadrupole couplings", "method": {"name": "r²SCAN", "program": "dft", "known_error": "In our tests on 74 crystals, none a known magnet or with a U, 83 quadrupole couplings lay typically 10% from the measured ones, but small ones can be far off, and in four salts with nearly degenerate d orbitals Fe's Mössbauer splittings were mostly 1.6 to 3 times too large."}, "notes": ["The gradients are for atoms at rest. Vzz is the tensor's principal value of largest size. A coupling is the size of eQVzz/h, for the isotope's tabulated quadrupole moment Q (Stone, IAEA, INDC(NDS)-0833, 2021).", "The gradients are those of the magnetic state, whose order, uneven filling of the orbitals or slight distortion can give a site a gradient or an asymmetry that the structure's symmetry forbids. Where it makes a site's atoms differ, the largest is given. An NQR line leaves out the hyperfine field of that order, which would split it.", "The remaining notes are on the crystal's structure and ground state.", "r²SCAN puts the magnetic metals Cr, Fe and Co too low in energy beside many of their compounds, so one that has been made can seem unstable, most of all where that element is among its competing phases.", "r²SCAN can give a metal moments that are too large, or that the real one lacks, and can choose the wrong order."], "caution": "Some of these results are doubtful; see the notes after them.", "structure": {"cell": {"a": 6.691, "c": 3.008}, "sites": [["Mo", "2a", 0, 0, 0], ["Cr", "8h", 0.2, 0.4033, 0]], "relaxed_in": "r²SCAN", "starting_structure": "a calculated one from the Alexandria database"}, "values": {"sites": {"Mo": {"Vzz_1e21_V_per_m2": -4.13, "asymmetry": 0.0, "isotope": "95Mo", "quadrupole_coupling_size_MHz": 2.2, "highest_NQR_line_MHz": 0.659}, "Cr": {"Vzz_1e21_V_per_m2": -1.02, "asymmetry": 0.47, "Vzz_axis": "at right angles to c", "isotope": "53Cr", "quadrupole_coupling_size_MHz": 3.69, "highest_NQR_line_MHz": 1.91}}}, "ground_state": {"method": "r²SCAN", "program": "dft", "energy_above_hull_meV_per_atom": 97, "magnetic_order": "antiferromagnetic"}, "notes_on_the_results": {"notes": ["By Löwdin's projections, Cr's d orbitals hold 5.06 electrons, and dxy + dx²−y² − (dxz + dyz)/2 − dz² is −0.03, with z along the axis of Vzz. These counts move charge from anions to cations, so they compare only between sites with like neighbours, and to about 0.03 electron. A positive imbalance makes Vzz more positive, but uneven p orbitals, which aren't counted, often outweigh it.", "At Mo, a coarser mesh of k-points may change the gradient by up to a quarter, or by 0.04 × 10²¹ V/m² where it is small."]}, "run_times": {"this_property": ["r²SCAN single point with electric field gradients, 2 runs (10 atoms, spin-polarised): 35 s (1,372 k-points) and 75 s (2,736 k-points) on 16 vCPUs (AMD EPYC).", "r²SCAN single point (10 atoms, 640 k-points, spin-polarised): 26 s on 16 vCPUs (AMD EPYC).", "Together these used 36 vCPU-minutes."]}}